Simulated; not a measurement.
{"formula": "ZnZrNb2O8", "space_group": "P2", "property": "refractive index and optical absorption", "method": {"name": "r²SCAN by independent particles, moved to HSE06's gap, without excitons, local fields, phonons or spin–orbit coupling", "program": "dft", "known_error": "In our tests on 54 crystals with direct gaps over 1.2 eV, it missed the refractive index measured below the gap by 3% on average, while Abbe numbers were about a quarter too high, and absorption near the edge was often only half the measured."}, "notes": ["The onsets share the error of HSE06's gap. In our tests on 35 oxides of early transition metals to which it gave over 4 eV, HSE06's gap was always wider than the measured one, mostly an edge of absorption, by 1.0 eV on average.", "The remaining notes are on the crystal's structure and ground state.", "In a wide-gap oxide of Ti, V, Nb, Ta, Mo or W, the gap in r²SCAN is typically 0 to 15% below the measured edge of absorption, by our tests."], "structure": {"cell": {"a": 4.822, "b": 5.733, "c": 5.06, "beta": 91.12}, "sites": [["Zn", "1a", 0, 0, 0], ["Zr", "1b", 0, 0.3766, 0.5], ["Nb", "1c", 0.5, 0.5244, 0], ["Nb", "1d", 0.5, 0.8899, 0.5], ["O", "2e", 0.233, 0.0843, 0.3406], ["O", "2e", 0.2424, 0.3191, 0.838], ["O", "2e", 0.2771, 0.5901, 0.3168], ["O", "2e", 0.285, 0.8039, 0.8114]], "relaxed_in": "r²SCAN", "starting_structure": "a calculated one from the Materials Project"}, "values": {"refractive_index_at_long_wavelengths": 2.2, "electronic_permittivity": 4.82, "refractive_index_at_589_nm": 2.26, "refractive_index_at_589_nm_by_polarisation": {"along b": 2.18, "at 29° from c": 2.27, "at 30° from a": 2.32}, "birefringence_at_long_wavelengths": 0.128, "birefringence_at_589_nm": 0.141, "abbe_number": 28, "onset_of_direct_absorption_at_1_per_μm_eV": 4.96, "onset_above_band_gap_eV": 0.1, "onset_of_direct_absorption_at_10_per_μm_eV": 5.2, "direct_absorption_at_589_nm_per_μm": 0, "efficiency_of_an_ideal_solar_cell_0.5_μm_thick_by_direct_absorption_percent": 0.0}, "ground_state": {"method": "r²SCAN", "program": "dft", "energy_above_hull_meV_per_atom": 17, "magnetic_order": "none"}, "notes_on_the_results": {"notes": ["Every transition is moved up by 1.06 eV, which makes the least direct gap 4.92 eV, as in HSE06. The band gap in HSE06 is 4.86 eV, and without phonons nothing is absorbed between the two.", "The transition across r²SCAN's least direct gap, at Γ, is weak: its Kane energy 2|p|²/m is 0.31 eV, as a mean over polarisations. The first transition at that point whose mean Kane energy is 1 eV or more lies 0.34 eV higher.", "Some polarisation reaches 1 per μm at 4.92 eV, and at 5.00 eV all of them do, a spread of 0.08 eV. The first polarisation lies at 3° from a and the last nearly perpendicular to the ab plane, 84° apart.", "Up to 12 eV, the mean ε₂, smoothed, has peaks of 8.0 at 6.4 eV and 4.9 at 10.2 eV."]}, "run_times": {"this_property": ["HSE06 single point with band energies (12 atoms, 40 k-points, bands at 9 k-points): 25 s on 16 vCPUs (AMD EPYC).", "r²SCAN single point with independent-particle optics, 2 runs (12 atoms, 120 k-points): 27 s (1 k-point for the optics, 35 empty bands) and 3.8 min (48 empty bands) on 4 vCPUs (AMD EPYC).", "Together these used 24 vCPU-minutes."]}}